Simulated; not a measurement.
{"formula": "C12H12BF2N3O", "space_group": "P-1", "property": "Bader charges", "method": {"name": "r²SCAN+rVV10, with Bader's analysis of the density", "program": "our DFT code", "known_error": "In our tests on over 100 crystals, our DFT code's and VASP's mean charges of an element differed by 0.01 e in the median, and by about 0.3 e at most, in perchlorates, where our DFT code's match a calculation with all the electrons."}, "notes": ["Sites are numbered by element in the order of the structure's list, and are given only where an element's atoms differ by 0.05 e or more.", "A Bader charge is not an oxidation state: in a salt it's usually smaller, and in an alloy it also counts how the atoms share the space.", "Our own script averages the atoms' charges, and gives any maximum of the density on a bond between two like atoms of a non-metal or metalloid to those atoms.", "The remaining notes are on the crystal's structure and ground state.", "In a crystal of molecules, the gap in r²SCAN+rVV10 was typically 35 to 45% narrower than by G₀W₀ in our tests."], "structure": {"cell": {"a": 7.268, "b": 8.013, "c": 10.159, "alpha": 94.01, "beta": 107.85, "gamma": 94.56}, "sites": [["C", "2i", 0.0002, 0.3418, 0.17], ["C", "2i", 0.0143, 0.4843, 0.8411], ["C", "2i", 0.1761, 0.2854, 0.2292], ["C", "2i", 0.1842, 0.2152, 0.5754], ["C", "2i", 0.2158, 0.2784, 0.9139], ["C", "2i", 0.3154, 0.5214, 0.6093], ["C", "2i", 0.3273, 0.5738, 0.2693], ["C", "2i", 0.3454, 0.4003, 0.2812], ["C", "2i", 0.3481, 0.3524, 0.6259], ["C", "2i", 0.4118, 0.2255, 0.9762], ["C", "2i", 0.4329, 0.8274, 0.6366], ["C", "2i", 0.4665, 0.6481, 0.6551], ["H", "2i", 0.0434, 0.2634, 0.5569], ["H", "2i", 0.1317, 0.7429, 0.8731], ["H", "2i", 0.1978, 0.1224, 0.6504], ["H", "2i", 0.1868, 0.1522, 0.2362], ["H", "2i", 0.1686, 0.552, 0.5612], ["H", "2i", 0.187, 0.1481, 0.4785], ["H", "2i", 0.2778, 0.8407, 0.6049], ["H", "2i", 0.4035, 0.1243, 0.0412], ["H", "2i", 0.4631, 0.1751, 0.8923], ["H", "2i", 0.5066, 0.912, 0.7301], ["H", "2i", 0.4875, 0.8713, 0.5546], ["H", "2i", 0.5147, 0.332, 0.0329], ["B", "2i", 0.1297, 0.8213, 0.1988], ["O", "2i", 0.0763, 0.1558, 0.8697], ["N", "2i", 0.1471, 0.6274, 0.2084], ["N", "2i", 0.1938, 0.4378, 0.9031], ["N", "2i", 0.4766, 0.694, 0.3146], ["F", "2i", 0.1846, 0.9058, 0.3308], ["F", "2i", 0.2357, 0.8873, 0.1188]], "relaxed_in": "r²SCAN+rVV10", "starting_structure": "a measured one from the Crystallography Open Database"}, "values": {"mean_charges_e": {"C": 0.33, "H": 0.07, "B": 2.45, "O": -1.36, "N": -1.37, "F": -0.86}, "charges_of_unlike_sites_e": {"C1": 0.01, "C2": 1.03, "C3": -0.04, "C4": -0.03, "C5": 1.38, "C6": -0.02, "C7": 1.04, "C8": 0.01, "C9": 0.61, "C10": -0.04, "C11": -0.02, "C12": 0.0, "H1": 0.02, "H2": 0.11, "H3": 0.05, "H4": 0.12, "H5": 0.04, "H6": 0.07, "H7": 0.03, "H8": 0.06, "H9": 0.1, "H10": 0.06, "H11": 0.08, "H12": 0.09, "N1": -1.52, "N2": -1.31, "N3": -1.28}, "mean_basin_volumes_Å3": {"C": 9.2, "H": 6.3, "B": 1.1, "O": 15.1, "N": 14.2, "F": 15.0}}, "ground_state": {"method": "r²SCAN+rVV10", "program": "our DFT code", "energy_above_hull_meV_per_atom": 168, "magnetic_order": "none"}, "notes_on_the_results": {"notes": ["The remaining notes are on the crystal's structure and ground state.", "Its volume ends 5% smaller than in the measured structure from which it began. The calculation leaves out thermal and zero-point expansion."]}, "run_times": {"this_property": ["Our DFT code, r²SCAN+rVV10 single point with Bader charges (62 atoms, 75 k-points): 79 s on 16 vCPUs (AMD EPYC)."]}}